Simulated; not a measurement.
{"formula": "Na4BeF6", "space_group": "Cc", "property": "band gap", "method": {"name": "HSE06, without phonons or spin–orbit coupling, but for the values that name the coupling", "program": "dft"}, "notes": ["Coordinates of k are in the reciprocal axes of the conventional cell."], "structure": {"cell": {"a": 10.839, "b": 5.607, "c": 10.929, "beta": 114.73}, "sites": [["Na", "4a", 0, 0.1281, 0], ["Na", "4a", 0.035, 0.3521, 0.2883], ["Na", "4a", 0.2215, 0.156, 0.8409], ["Na", "4a", 0.3264, 0.2792, 0.1673], ["Be", "4a", 0.2666, 0.2575, 0.5576], ["F", "4a", 0.0232, 0.2745, 0.8279], ["F", "4a", 0.1168, 0.1935, 0.4906], ["F", "4a", 0.1564, 0.1625, 0.2068], ["F", "4a", 0.2955, 0.4861, 0.4897], ["F", "4a", 0.3198, 0.3139, 0.7113], ["F", "4a", 0.3562, 0.0495, 0.5444]], "relaxed_in": "r²SCAN", "starting_structure": "a calculated one from the Alexandria database"}, "values": {"band_gap_eV": 8.1, "gap_type": "direct", "valence_top_at": "Γ", "conduction_bottom_at": "Γ", "least_direct_gap_eV": 8.1, "band_gap_with_spin_orbit_eV": 8.1}, "ground_state": {"method": "r²SCAN", "program": "dft", "energy_above_hull_meV_per_atom": 68, "band_gap_eV": 6.72, "magnetic_order": "none"}, "notes_on_the_results": {"notes": ["The valence bands are as high at a point near k = (0.5, 0, −0.5), to within 0.01 eV.", "Spin–orbit coupling doesn't change the gap in r²SCAN on this structure, and so is taken not to change HSE06's."], "on_the_method": {"known_error": "In our tests on 19 halides to which it gave over 6 eV, HSE06 was 2 eV narrower than the measured gap on average."}}, "run_times": {"this_property": ["HSE06 single point with band energies (22 atoms, 25 k-points, bands at 7 k-points): 75 s on 16 vCPUs (Intel Xeon).", "r²SCAN+SOC single point with band energies (22 atoms, 32 k-points, with a search for the band edges over many further k-points): 67 s on 16 vCPUs (Intel Xeon).", "Together these used 38 vCPU-minutes.", "Of these, the runs added for a study of the band edges with spin–orbit coupling (methods run: r²SCAN+SOC) used 18 vCPU-minutes.", "A calculation may also rest on runs that weren't added for it."]}}